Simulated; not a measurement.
{"formula": "SrCoSi", "space_group": "P4/nmm", "property": "electric field gradients and quadrupole couplings", "method": {"name": "r²SCAN+rVV10", "program": "dft", "known_error": "In our tests on 74 crystals, 83 quadrupole couplings of various elements lay typically 10% from the measured ones, and within 25% four times in five, though small ones can be far off."}, "notes": ["The gradients are for atoms at rest. Vzz is the tensor's principal value of largest size. A coupling is the size of eQVzz/h, for the isotope's tabulated quadrupole moment Q (Stone, IAEA, INDC(NDS)-0833, 2021)."], "caution": "Some of these results are doubtful; see the notes after them.", "structure": {"origin_choice": 2, "cell": {"a": 3.88, "c": 8.962}, "sites": [["Sr", "2c", 0.25, 0.25, 0.3017], ["Co", "2a", 0.75, 0.25, 0], ["Si", "2c", 0.25, 0.25, 0.8749]], "relaxed_in": "r²SCAN+rVV10", "starting_structure": "a calculated one, made by putting other elements into a structure from the Materials Project or the Crystallography Open Database and relaxing it with the learned potential PET-OMat"}, "values": {"sites": {"Sr": {"Vzz_1e21_V_per_m2": -4.12, "asymmetry": 0.0, "isotope": "87Sr", "quadrupole_coupling_size_MHz": 30.4, "highest_NQR_line_MHz": 5.07}, "Co": {"Vzz_1e21_V_per_m2": -2.84, "asymmetry": 0.0, "Vzz_axis": "along c", "isotope": "59Co", "quadrupole_coupling_size_MHz": 28.9, "highest_NQR_line_MHz": 6.18}, "Si": {"Vzz_1e21_V_per_m2": 1.62, "asymmetry": 0.0}}}, "ground_state": {"method": "r²SCAN+rVV10", "program": "dft", "energy_above_hull_meV_per_atom": 0, "magnetic_order": "none"}, "notes_on_the_results": {"notes": ["By Löwdin's projections, Co's d orbitals hold 8.01 electrons, and dxy + dx²−y² − (dxz + dyz)/2 − dz² is −0.21, with z along the axis of Vzz. These counts move charge from anions to cations, so they compare only between sites with like neighbours, and to about 0.03 electron. A positive imbalance makes Vzz more positive, but uneven p orbitals, which aren't counted, often outweigh it.", "At Sr and Si, a coarser mesh of k-points may change the gradient by up to a quarter, or by 0.04 × 10²¹ V/m² where it is small."]}, "run_times": {"this_property": ["r²SCAN+rVV10 single point with electric field gradients (6 atoms, 2,904 k-points): 10 s on 16 vCPUs (AMD EPYC).", "r²SCAN+rVV10 single point with electric field gradients (6 atoms, 1,280 k-points): 23 s on 4 vCPUs (AMD EPYC).", "r²SCAN+rVV10 single point (6 atoms, 648 k-points): 14 s on 4 vCPUs (AMD EPYC).", "Together these used 5.1 vCPU-minutes."]}}